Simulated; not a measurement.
{"formula": "ZnCN2", "space_group": "R-3m", "property": "Seebeck coefficient against doping and temperature", "of": {"carriers": "holes"}, "method": {"name": "Boltzmann equation at a constant relaxation time, on HSE06's bands with spin–orbit coupling, as our own script fitted them to its levels and r²SCAN's", "program": "The DFT code and BoltzTraP2 26.3.1", "known_error": "In our only tests with gaps over 1 eV in r²SCAN, on three oxides and TiCoSb, whose gaps reach 2.2 eV, it fell short of all 14 measured coefficients, typically by a third."}, "notes": ["BoltzTraP2 interpolated the bands from 462 k-points that symmetry leaves distinct, and misses further points near the edges by about 1 meV.", "Each mass is that of one parabolic band with as many holes and the same conductivity or Seebeck coefficient.", "The values without an axis are for grains of all orientations side by side.", "While one sign of carrier conducts, the coefficient depends on how the relaxation time changes with energy, and not on its length. The second set of values has scattering in proportion to the density of states, which in doped crystals missed measurements by more, nearly always falling short, and sometimes had the wrong sign.", "Doping only moves the Fermi level in the static crystal's bands, which is crude at 10²¹ per cm³. Phonon drag and polarons are left out, and whether the crystal can be so doped or so heated isn't calculated.", "The remaining notes are on the crystal's structure and ground state.", "The gap in r²SCAN is typically 20 to 30% too narrow, by our tests."], "caution": "Some of these results are doubtful; see the notes after them.", "structure": {"cell": {"a": 3.238, "c": 14.001}, "sites": [["Zn", "3a", 0, 0, 0], ["C", "3b", 0, 0, 0.5], ["N", "6c", 0, 0, 0.4125]], "relaxed_in": "r²SCAN", "starting_structure": "a calculated one from the Open Quantum Materials Database"}, "values": {"net_doping_per_cm3": [1e+18, 1e+19, 1e+20, 1e+21], "seebeck_coefficient_microvolt_per_K": {"300 K": [722, 524, 326, 136], "600 K": [787, 588, 390, 194], "900 K": [822, 624, 425, 227]}, "seebeck_coefficient_with_scattering_by_density_of_states_microvolt_per_K": {"300 K": [693, 495, 301, 127], "600 K": [775, 577, 380, 187], "900 K": [814, 616, 418, 221]}, "seebeck_coefficient_by_axis_microvolt_per_K": {"a": {"300 K": [725, 526, 329, 138], "600 K": [789, 590, 392, 195], "900 K": [823, 625, 427, 229]}, "c": {"300 K": [720, 522, 324, 134], "600 K": [785, 587, 388, 192], "900 K": [820, 622, 423, 226]}}, "conductivity_over_relaxation_time_1e18_per_ohm_m_s": {"300 K": [0.035, 0.35, 3.5, 34], "600 K": [0.033, 0.33, 3.3, 33], "900 K": [0.032, 0.32, 3.2, 32]}, "conductivity_over_relaxation_time_by_axis_1e18_per_ohm_m_s": {"a": {"300 K": [0.027, 0.27, 2.7, 27], "600 K": [0.026, 0.26, 2.6, 26], "900 K": [0.026, 0.26, 2.6, 25]}, "c": {"300 K": [0.05, 0.5, 5.0, 48], "600 K": [0.047, 0.47, 4.7, 46], "900 K": [0.045, 0.45, 4.5, 45]}}, "fermi_level_below_the_valence_band_top_eV": {"300 K": [-0.15, -0.09, -0.03, 0.05], "600 K": [-0.36, -0.24, -0.12, 0.02], "900 K": [-0.58, -0.4, -0.22, -0.02]}, "conductivity_mass_in_electron_masses": {"300 K": [0.82, 0.82, 0.82, 0.83], "600 K": [0.85, 0.85, 0.85, 0.86], "900 K": [0.87, 0.87, 0.88, 0.89]}, "seebeck_mass_in_electron_masses": {"300 K": [5.9, 5.9, 5.8, 5.3], "600 K": [4.8, 4.9, 4.8, 4.5], "900 K": [4.2, 4.2, 4.2, 4.0]}, "highest_power_factor_over_relaxation_time_1e10_W_per_m_K2_s": {"300 K": 64, "600 K": 120, "900 K": 160}, "doping_at_that_power_factor_per_cm3": {"300 K": 7e+20, "600 K": 1e+21, "900 K": 1e+21}, "seebeck_coefficient_at_that_power_factor_microvolt_per_K": {"300 K": 163, "600 K": 194, "900 K": 227}, "gap_of_these_bands_eV": 3.42}, "ground_state": {"method": "r²SCAN", "program": "dft", "energy_above_hull_meV_per_atom": 52, "magnetic_order": "none"}, "notes_on_the_results": {"notes": ["The bands are r²SCAN's, corrected by a fit to HSE06's own levels at 76 k-points. Near the edges the fit misses a point that is left out of it by about 1 meV, on average.", "The bands have a gap of 3.42 eV, against a gap of 2.54 eV in r²SCAN with spin–orbit coupling.", "Within 0.3 eV of their top, the valence bands have maxima at a point near k = (0, 0.23, 0.77) (6 valleys) and at Γ (one valley, 0.06 eV lower). Here k is in the reciprocal axes of the conventional cell. Valleys with a barrier of under 15 meV between them count as one.", "The highest power factor is sought among the dopings of 10¹⁷ to 10²¹ per cm³ that give the coefficient the carriers' own sign, and leave the Fermi level within 0.5 eV of the gap. At 600 and 900 K it is still rising at one of those limits.", "The remaining notes are on the crystal's structure and ground state.", "The crystal lies 52 meV per atom above another structure of this formula, a measured one (COD 2011885) in space group I-42d."]}, "run_times": {"this_property": ["r²SCAN+SOC single point with band energies, 4 runs (4 atoms, 196 k-points): from 6 s (bands at 28 k-points) to 11 s (bands at 133 k-points) on 4 vCPUs (AMD EPYC), summing to 33 s.", "r²SCAN+SOC single point with band energies (4 atoms, 196 k-points, bands at 294 k-points): 8 s on 16 vCPUs (AMD EPYC).", "Gaussian-process model of a hybrid's correction to the bands, 3 runs: 2 s each on 4 vCPUs (AMD EPYC), summing to 6 s.", "HSE06+SOC single point with band energies, 2 runs (4 atoms, 196 k-points, light settings): 13 s (bands at 28 k-points) and 21 s (bands at 20 k-points) on 16 vCPUs (AMD EPYC).", "BoltzTraP2, band interpolation and Boltzmann transport (4 atoms, 3 bands, 462 irreducible k-points): 14 s on 4 vCPUs (AMD EPYC).", "BoltzTraP2, band interpolation and search for valleys (4 atoms, 3 bands, 462 irreducible k-points): 12 s on 4 vCPUs (AMD EPYC).", "Together these used 16 vCPU-minutes."]}}